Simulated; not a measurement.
{"formula": "C20H14O10Zn", "space_group": "P-1", "property": "orbital make-up of the electronic states", "method": {"name": "r²SCAN+rVV10, with Löwdin's projections of the states", "program": "our DFT code", "known_error": "In our tests on 61 crystals, our DFT code and VASP agreed within 0.05 eV on a centre and 1 point on a share nine times in ten, but another choice of orbitals often changes a share by 10 to 60% of itself, and typically moves a centre by 0.1 eV, or by 0.3 for an early metal's d and 0.7 for a metal's p."}, "notes": ["Our DFT code projects the states on free atoms' orbitals, made orthogonal by Löwdin's method, and our own script averages over energy, so counts and shares are approximate.", "A shell's centre is the mean energy of the middle 80% of its filled states, over all its element's atoms, and its marks are the means around their 10% and 90% points. Its count includes its share of the bonds, so a formally empty shell has one too.", "What a shell has below the lowest energy that is counted, as in the 2s bands of N, O and F, is left out, so its count can be short.", "In our tests against measurement (in arXiv:1505.05245 and arXiv:2007.11150), r²SCAN put the d states of Zn and Cd 1.6 to 3.2 eV too high.", "Energies are from the valence-band top, and states are counted down to −12 eV, or −17 for Zn 3d. A shell may have gaps between its marks, so its centre is a mean and needn't be a level. Weight in a distant band can pull a mark far out, and the centre too.", "The shares of the highest filled and the lowest empty state are means over any states that are degenerate with them. Those within 0.3 eV can differ, since a flatter band nearby can outweigh that state.", "The rest of the states lies in shells that aren't named, such as most elements' outer s, or in no orbital, as between the atoms. Most metals' empty p shells aren't projected on, so their neighbours' counts and shares take in part of that weight.", "The remaining notes are on the crystal's structure and ground state.", "In a crystal of molecules, the gap in r²SCAN+rVV10 was typically 35 to 45% narrower than by G₀W₀ in our tests."], "structure": {"cell": {"a": 6.54, "b": 6.691, "c": 10.324, "alpha": 84.52, "beta": 89.52, "gamma": 66.65}, "sites": [["Zn", "1a", 0, 0, 0], ["H", "2i", 0.1312, 0.3079, 0.9283], ["H", "2i", 0.0873, 0.3116, 0.4592], ["H", "2i", 0.129, 0.5893, 0.0724], ["H", "2i", 0.1597, 0.3147, 0.6961], ["H", "2i", 0.156, 0.8059, 0.3794], ["H", "2i", 0.2258, 0.2928, 0.2323], ["H", "2i", 0.461, 0.7483, 0.225], ["C", "2i", 0.2197, 0.8127, 0.7597], ["C", "2i", 0.2502, 0.2892, 0.4963], ["C", "2i", 0.2914, 0.2903, 0.627], ["C", "2i", 0.3223, 0.7767, 0.4138], ["C", "2i", 0.3664, 0.7756, 0.5451], ["C", "2i", 0.3895, 0.2651, 0.2713], ["C", "2i", 0.4213, 0.258, 0.4074], ["C", "2i", 0.4397, 0.7647, 0.8117], ["C", "2i", 0.484, 0.7534, 0.9551], ["C", "2i", 0.4946, 0.7433, 0.3283], ["O", "2i", -0.0008, 0.2859, 0.8989], ["O", "2i", 0.0472, 0.8537, 0.8198], ["O", "2i", 0.1952, 0.811, 0.6282], ["O", "2i", 0.3245, 0.3732, 0.0017], ["O", "2i", 0.334, 0.8715, 0.0249]], "relaxed_in": "r²SCAN+rVV10", "starting_structure": "a measured one from the Crystallography Open Database"}, "values": {"filled_shells": {"Zn 3d": {"electrons_per_atom": 10.0, "centre_eV": -3.75, "lower_mark_eV": -5.3, "upper_mark_eV": -1.8}, "H 1s": {"electrons_per_atom": 0.6, "centre_eV": -5.83, "lower_mark_eV": -9.8, "upper_mark_eV": -2.9}, "C 2p": {"electrons_per_atom": 2.6, "centre_eV": -4.96, "lower_mark_eV": -9.9, "upper_mark_eV": -0.8}, "O 2p": {"electrons_per_atom": 4.7, "centre_eV": -3.76, "lower_mark_eV": -7.8, "upper_mark_eV": -0.7}}, "shares_within_0.3_eV_of_the_valence_band_top_percent": {"C 2p": 50, "O 2p": 43, "Zn 3d": 6, "the rest": 1}, "shares_within_0.3_eV_of_the_conduction_band_bottom_percent": {"C 2p": 81, "O 2p": 16, "the rest": 3}, "shares_of_the_highest_filled_state_percent": {"O 2p": 57, "C 2p": 35, "Zn 3d": 7, "the rest": 1}, "shares_of_the_lowest_empty_state_percent": {"C 2p": 81, "O 2p": 16, "the rest": 3}}, "ground_state": {"method": "r²SCAN+rVV10", "program": "our DFT code", "energy_above_hull_meV_per_atom": 190, "magnetic_order": "none"}, "run_times": {"this_property": ["Our DFT code, r²SCAN+rVV10 single point with density of states (45 atoms, 48 k-points, 486-point k-mesh for the density of states): 87 s on 16 vCPUs (Intel Xeon)."]}}